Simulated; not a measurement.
{"formula": "Cu8As", "space_group": "I4/mmm", "property": "orbital make-up of the electronic states", "method": {"name": "r²SCAN, with Löwdin's projections of the states", "program": "our DFT code", "known_error": "In our tests on 61 crystals, our DFT code and VASP agreed within 0.05 eV on a centre and 1 point on a share nine times in ten, but another choice of orbitals often changes a share by 10 to 60% of itself, and typically moves a centre by 0.1 eV, or by 0.3 for an early metal's d and 0.7 for a metal's p."}, "notes": ["Our DFT code projects the states on free atoms' orbitals, made orthogonal by Löwdin's method, and our own script averages over energy, so counts and shares are approximate.", "A shell's centre is the mean energy of the middle 80% of its filled states, over all its element's atoms, and its marks are the means around their 10% and 90% points. Its count includes its share of the bonds, so a formally empty shell has one too.", "Energies are from the Fermi level, and states are counted down to −12 eV, or −17 for As 4s and As 4p. A shell may have gaps between its marks, so its centre is a mean and needn't be a level. Weight in a distant band can pull a mark far out, and the centre too.", "Densities of states are of both spins, and are converged to about 5%, except beside narrow peaks and in dips. Those at the Fermi level are averaged over about 0.1 eV, so beside a steep edge they take in its tail."], "caution": "Some of these results are doubtful; see the notes after them.", "values": {"filled_shells": {"Cu 3d": {"electrons_per_atom": 9.8, "centre_eV": -3.12, "lower_mark_eV": -4.6, "upper_mark_eV": -1.9}, "As 4s": {"electrons_per_atom": 1.8, "centre_eV": -11.55, "lower_mark_eV": -13.4, "upper_mark_eV": -2.7}, "As 4p": {"electrons_per_atom": 4.1, "centre_eV": -4.77, "lower_mark_eV": -7.6, "upper_mark_eV": -0.7}}, "states_at_the_fermi_level_per_eV_per_atom": 0.32, "mean_states_per_eV_per_atom_in_ranges_from_the_fermi_level": {"−1.5 to 0 eV": 0.39, "−0.3 to 0 eV": 0.31, "0 to 0.3 eV": 0.31, "0 to 1.5 eV": 0.25}, "shares_at_the_fermi_level_percent": {"Cu 3d": 32, "As 4p": 20, "As 4s": 2, "the rest": 47}, "states_at_the_fermi_level_per_eV_per_atom_of_its_element": {"Cu 3d": 0.11, "As 4s": 0.05, "As 4p": 0.56}}, "structure": {"cell": {"a": 7.694, "c": 3.646}, "sites": [["Cu", "8h", 0.3304, 0.3304, 0], ["Cu", "8i", 0.3368, 0, 0], ["As", "2a", 0, 0, 0]], "relaxed_in": "r²SCAN", "starting_structure": "a calculated one from the Alexandria database"}, "ground_state": {"method": "r²SCAN", "program": "our DFT code", "energy_above_hull_meV_per_atom": 28, "magnetic_order": "none"}, "notes_on_the_results": {"notes": ["Within 1.5 eV of the Fermi level the density of states, per eV and atom and averaged over about 0.1 eV, is highest (0.59) at the lower end of that range. Within 1.5 eV of the Fermi level it is lowest (0.18) at the upper end of that range.", "The rest of the states lies in shells that aren't named, such as most elements' outer s, or in no orbital, as between the atoms. At the Fermi level it is so large that the named shells are a poor description. Most metals' empty p shells aren't projected on, so their neighbours' counts and shares take in part of that weight."]}, "run_times": {"this_property": ["Our DFT code, r²SCAN single point with density of states (9 atoms, 11×11×11 k-mesh, 20×20×20 k-mesh for the density of states): 30 s on 16 vCPUs (AMD EPYC)."]}}